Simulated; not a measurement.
{"formula": "Cu3Sn", "space_group": "Pmmn", "property": "dilute substitutional solute", "of": {"solute": "Ir"}, "method": {"name": "r²SCAN supercell, relaxed in a fixed cell and corrected for its strain", "program": "dft", "known_error": "In pure non-magnetic metals, plain r²SCAN missed 22 measured heats of solution by 0.13 eV on average and up to 0.5, 32 changes of volume by 0.6 Å³ and up to 3.8, with transition metals' the worst, and 18 bindings with a vacancy by 0.07 eV and up to 0.2, and all three heats at saturation were 0.3 to 0.7 eV too high; no compound was checked."}, "notes": ["One atom of Ir took the place of one of Cu or Sn in a supercell of 64 atoms that repeats every 10.2 Å, and the atoms were relaxed in the fixed cell. Each of three unlike sites was calculated.", "An element's sites are numbered in the order in which the structure lists them.", "The values leave out spin–orbit coupling.", "The remaining notes are on the crystal's structure and ground state.", "r²SCAN puts grey tin, the reference for Sn, about 0.1 eV per atom too far below white tin, the metal (against the real difference in Mehl et al., arXiv:2010.07168). So a metal's formation energy can be about 0.1 eV too high for each Sn atom, as our fit to measured intermetallics also finds, with a wide scatter. That changes its energy above the hull only where elemental Sn is a competing phase."], "caution": "The crystal's structure or ground state is in some doubt; see the notes after the results.", "values": {"replaces": "Cu", "site": ["Cu", "4e", 0.25, 0.503, 0.6553], "heat_of_solution_from_its_element_eV": -0.11, "chemical_potential_of_the_replaced_atom_for_that_heat_from_its_element_eV": 0.0, "heat_of_solution_at_saturation_eV": 0.79, "change_of_volume_Å3_per_solute_atom": 2.5}, "structure": {"origin_choice": 2, "cell": {"a": 4.288, "b": 5.46, "c": 4.792}, "sites": [["Cu", "2a", 0.25, 0.25, 0.201], ["Cu", "4e", 0.25, 0.503, 0.6553], ["Sn", "2b", 0.25, 0.75, 0.1578]], "relaxed_in": "r²SCAN", "starting_structure": "a calculated one from the Materials Project"}, "ground_state": {"method": "r²SCAN", "program": "dft", "energy_above_hull_meV_per_atom": 32, "magnetic_order": "none"}, "notes_on_the_results": {"notes": ["Its heat of solution on Cu2 is −0.11 eV, counted from fcc Ir (space group Fm-3m), so dissolving it gives off heat. By these energies the host lies above a mixture of other phases, and so can't grow in equilibrium. The conditions that those would set stand in for its growth, with a chemical potential, counted from the element at 0 K, of 0.00 eV for Cu. The heat would be −0.05 eV on Cu1 and 0.59 eV on Sn. At saturation the heat on Cu2 is 0.79 eV, with chemical potentials, counted from the elements at 0 K, of −0.89 eV for Ir and 0.00 eV for Cu, in equilibrium with elemental Cu, elemental Sn and solid IrSn₂ from the Materials Project. The higher the heat at saturation, the less dissolves. The host lies 32 meV per atom above its competing phases of other formulas, and is taken as level with them for the chemical potentials, which is a convention: setting them by the host and some of those phases could move a heat by many times that much.", "With the Ir on Cu2, relaxing moves the nearest atoms: 8 Cu by 0.04 Å outwards on average; 4 Sn by 0.02 Å inwards on average. The Ir ends 0.08 Å off the site, and as nearest neighbours has 8 Cu at 2.65 to 2.91 Å and 4 Sn at 2.67 to 2.75 Å. By the cell's stress and the host's bulk modulus, each atom of Ir would swell the crystal by 2.5 Å³, or 18% of a mean atom's volume. The Ir has next to no moment.", "On Cu1 the Ir would change the volume by +2.4 Å³, and has 4 Sn at 2.67 to 2.72 Å and 8 Cu at 2.69 to 2.88 Å. On Sn it would change the volume by −7.1 Å³, and has 12 Cu at 2.64 Å.", "No site between the atoms was calculated. Each cell was relaxed again after the Ir had been pushed 0.3 Å off its place, so that no symmetry could hold it. That gained no more than 0.02 eV. A lower form may still have been missed. Zero-point motion and the entropy of vibrations are left out.", "The remaining notes are on the crystal's structure and ground state.", "Another structure of this formula, one from the Materials Project in space group P6_3/mmc, lies 5 meV per atom below the crystal."]}, "run_times": {"this_property": ["Choice of a supercell: 2 s on 16 vCPUs (Intel Xeon).", "r²SCAN single point (8 atoms, 1,512 k-points): 27 s on 4 vCPUs (Intel Xeon 6975P-C).", "r²SCAN single point, 8 runs: from 12 s (8 atoms, 1,512 k-points) to 4.1 min (64 atoms, 189 k-points) on 16 vCPUs (AMD EPYC), summing to 16 min.", "r²SCAN relaxation in a fixed cell, 9 runs (64 atoms, 3×3×3 k-mesh): from 54 s (4 steps) to 2.5 min (5 steps) on 16 vCPUs (AMD EPYC), summing to 14 min.", "Together these used 8.3 vCPU-hours.", "Its runs, timed or not, include those on the perfect crystal, but not any shared ones behind its elements' energies and its competing phases."]}}